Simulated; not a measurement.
{"formula": "Nb4CuSi", "space_group": "P4/mcc", "property": "surface energy and work function", "of": {"face": "(0 0 1)", "terminations": ["4 Nb, with CuSi at 1.26 Å beneath it as cut", "CuSi, with 4 Nb at 1.26 Å beneath it as cut"]}, "method": {"name": "r²SCAN on a slab", "program": "dft", "known_error": "In our r²SCAN tests, work functions were 0.2 eV too low on average and up to 0.7 (37 faces of 16 crystals), and five elements' mean surface energies within 21% of measurement; compounds' are untested."}, "notes": ["The surface stress is rough: in our test on one face of a metal, it went from 0.8 to 1.9 N/m with the mesh and the thickness.", "The slab's two sides differ, so its energy and stress are their means, and any pair of numbers is in the order of the terminations.", "The slab is bare and stoichiometric. A learned potential (PET-OMat) chose its cut and starting positions, from which r²SCAN relaxed it, with its middle held. A reconstruction may have been missed, and no other thickness was tried."], "values": {"mean_surface_energy_J_per_m2": 2.57, "work_function_eV": [4.06, 4.54], "mean_tensile_surface_stress_averaged_over_directions_N_per_m": 2.5, "outer_atoms_move_out_from_slab_middle_A": [{"Nb": -0.14}, {"Cu": 0.05, "Si": -0.13}]}, "structure": {"cell": {"a": 6.21, "c": 5.029}, "sites": [["Nb", "8m", 0.1591, 0.3417, 0], ["Cu", "2a", 0, 0, 0.25], ["Si", "2c", 0.5, 0.5, 0.25]], "relaxed_in": "r²SCAN", "starting_structure": "a calculated one from the Materials Project", "slab": {"atoms": 36, "thickness_A": 15.1, "surface_cell": {"a": 6.21, "b": 6.21, "gamma": 90.0}}}, "ground_state": {"method": "r²SCAN", "program": "dft", "energy_above_hull_meV_per_atom": 52, "magnetic_order": "none"}, "notes_on_the_results": {"notes": ["The cut breaks 31.1 Nb–Nb (2.98 to 3.20 Å), 10.4 Nb–Cu (2.66 Å), 10.4 Nb–Si (2.65 Å), 2.6 Cu–Cu (2.51 Å) and 2.6 Si–Si (2.51 Å) bonds per nm², for the two new faces together.", "Another cut of this face gives 2.55 J/m², as the mean of its two sides.", "Another cut of this face gives 2.54 J/m²."]}, "run_times": {"this_property": ["The learned potential PET-OMat, first guess at the structure, which DFT may not use (12 atoms): 7 s on 4 vCPUs (Intel Xeon).", "The learned potential PET-OMat, screening and relaxations of candidate slabs, 4 runs (at most 112 atoms): from 38 s (1 face) to 2.5 min (13 faces) on 16 vCPUs, summing to 4.7 min.", "r²SCAN relaxation in a fixed cell, 5 runs (cell with vacuum): from 41 s (36 atoms, 36 k-points, 5 steps) to 3.2 min (72 atoms, 18 k-points, 8 steps) on 16 vCPUs (AMD EPYC), summing to 6.7 min.", "r²SCAN single point, 6 runs: from 27 s (24 atoms, 585 k-points) to 2.4 min (72 atoms, 45 k-points, cell with vacuum) on 16 vCPUs (AMD EPYC), summing to 5.8 min.", "r²SCAN single point, 2 runs (12 atoms): 32 s (1,089 k-points) and 47 s (1,053 k-points) on 4 vCPUs.", "r²SCAN single point, 2 runs: 28 s (12 atoms, 1,155 k-points) and 29 s (24 atoms, 605 k-points) on 16 vCPUs.", "r²SCAN single point (36 atoms, 81 k-points, cell with vacuum): 4 s on one H100 GPU.", "r²SCAN relaxation in a fixed cell (36 atoms, 36 k-points, cell with vacuum, 6 steps): 37 s on 16 vCPUs (Intel Xeon).", "Together these used 5.1 vCPU-hours and 4 s of an H100.", "These runs were for 6 cuts of its faces together."]}}